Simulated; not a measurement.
{"formula": "ZnSn3Sb4", "space_group": "R3m", "property": "one free layer's structure and bands, and the energy to peel it off the crystal", "method": {"name": "r²SCAN+rVV10", "program": "dft", "known_error": "In our tests its exfoliation energies lay within the wide scatter of measurements for three crystals and 35% under the one measurement for a fourth, and of gapless layers only graphene has been compared, whose work function it put 0.3 eV too low."}, "notes": ["The layer is polar, so its work functions are for its lower face and then its upper one, by the heights in its structure.", "The layer's values leave out spin–orbit coupling.", "The layer was relaxed with about 14 Å of vacuum between its images, keeping its symmetry, and wasn't tested for distortions or unstable vibrations. Its cell is converged to about 0.3% by its stress, with any steps made between relaxations in fixed cells.", "The space group and the ground state are the bulk crystal's, as are the sizes of the errors in the later notes, though their warnings about the method hold for the layer too."], "caution": "Some of these results are doubtful; see the notes after them.", "values": {"exfoliation_energy_meV_per_Å2": 11.2, "exfoliation_energy_meV_per_atom": 24, "exfoliation_energy_from_a_better_stacking_meV_per_Å2": 34.3, "layer_band_gap_eV": 0.0, "layer_states_at_fermi_level_per_eV_per_atom": 0.18, "layer_band_overlap_eV": 0.39, "layer_work_function_eV": [4.2, 4.95], "layer_step_in_vacuum_level_eV": 0.75, "layer_magnetic_order": "none", "layer_thickness_between_outermost_nuclei_Å": 12.88, "layer_strain_when_freed_percent": 0.0, "layer_spacing_in_the_crystal_Å": 16.88, "shortest_contact_between_layers_Å": 4.01}, "structure": {"free_layer": {"layer_group_in_its_standard_setting": "p3m1", "cell": {"a": 4.397, "b": 4.397, "gamma": 120.0}, "columns": ["element", "x", "y", "height_Å"], "atoms": [["Zn", 0.0, 0.0, 1.869], ["Sn", 0.6667, 0.3333, -6.439], ["Sn", 0.3333, 0.6667, -2.204], ["Sn", 0.6667, 0.3333, 5.136], ["Sb", 0.3333, 0.6667, -5.037], ["Sb", 0.0, 0.0, -0.913], ["Sb", 0.6667, 0.3333, 2.326], ["Sb", 0.3333, 0.6667, 6.439]], "relaxed_in": "r²SCAN+rVV10"}, "bulk_crystal": {"cell": {"a": 4.397, "c": 50.643}, "sites": [["Zn", "3a", 0, 0, 0], ["Sn", "3a", 0, 0, 0.2532], ["Sn", "3a", 0, 0, 0.5028], ["Sn", "3a", 0, 0, 0.7312], ["Sb", "3a", 0, 0, 0.1973], ["Sb", "3a", 0, 0, 0.4237], ["Sb", "3a", 0, 0, 0.6758], ["Sb", "3a", 0, 0, 0.9453]], "relaxed_in": "r²SCAN+rVV10", "starting_structure": "a calculated one from the Alexandria database"}}, "ground_state": {"method": "r²SCAN+rVV10", "program": "dft", "energy_above_hull_meV_per_atom": 102, "magnetic_order": "none"}, "notes_on_the_results": {"notes": ["By an estimate from runs of rigid layers, the crystal would gain 23.1 meV/Å² by sliding its layers to another stacking.", "The layer's bands overlap only slightly, and the method makes gaps too narrow, so the real layer may have one.", "The shortest contact between the crystal's layers is Sn–Sb, which may be partly a chemical bond, unlike those in the van der Waals crystals of our tests."]}, "run_times": {"this_property": ["r²SCAN+rVV10 single point, 25 runs (8 atoms): from 8 s to 64 s (both of those: 676 k-points) on 16 vCPUs, summing to 13 min.", "r²SCAN+rVV10 single point, 2 runs (8 atoms, 169 k-points, cell with vacuum): 15 to 21 s each on 4 vCPUs (AMD EPYC).", "r²SCAN+rVV10 relaxation in a fixed cell, 2 runs (8 atoms, 169 k-points, cell with vacuum): 11 s (4 steps) and 16 s (5 steps) on 16 vCPUs.", "r²SCAN+rVV10 single point with band energies, 4 runs (8 atoms, 169 k-points, cell with vacuum): from 11 s (bands at 30 k-points) to 20 s (bands at 230 k-points) on 16 vCPUs (AMD EPYC), summing to 59 s.", "Together these used 3.8 vCPU-hours."]}}